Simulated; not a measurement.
{"formula": "La8In2Sn", "space_group": "Immm", "property": "Bader charges", "method": {"name": "r²SCAN, with Bader's analysis of the density", "program": "our DFT code", "known_error": "In our tests on over 100 crystals, our DFT code's and VASP's mean charges of an element differed by 0.01 e in the median, and by about 0.3 e at most, in perchlorates, where our DFT code's match a calculation with all the electrons."}, "notes": ["Sites are numbered by element in the order of the structure's list, and are given only where an element's atoms differ by 0.05 e or more.", "A Bader charge is not an oxidation state: in a salt it's usually smaller, and in an alloy it also counts how the atoms share the space.", "Our own script averages the atoms' charges, and gives any maximum of the density on a bond between two like atoms of a non-metal or metalloid to those atoms.", "Electrons between the atoms, as in an electride, count as an atom's unless the density has a maximum there.", "The values leave out spin–orbit coupling.", "The remaining notes are on the crystal's structure and ground state.", "r²SCAN can give a metal moments that are too large, or that the real one lacks, and can choose the wrong order."], "values": {"mean_charges_e": {"La": 0.7, "In": -1.85, "Sn": -1.89}, "charges_of_unlike_sites_e": {"La1": 0.53, "La2": 0.52, "La3": 0.87}, "mean_basin_volumes_Å3": {"La": 30.9, "In": 42.1, "Sn": 40.9}}, "structure": {"cell": {"a": 5.386, "b": 8.684, "c": 15.932}, "sites": [["La", "4g", 0, 0.3031, 0], ["La", "4i", 0, 0, 0.1343], ["La", "8l", 0, 0.2235, 0.3453], ["In", "4j", 0.5, 0, 0.3065], ["Sn", "2b", 0, 0.5, 0.5]], "relaxed_in": "r²SCAN", "starting_structure": "a calculated one from the Alexandria database"}, "ground_state": {"method": "r²SCAN", "program": "our DFT code", "energy_above_hull_meV_per_atom": 79, "magnetic_order": "antiferromagnetic"}, "run_times": {"this_property": ["Our DFT code, r²SCAN single point with Bader charges, 2 runs (22 atoms, 162 k-points, spin-polarised): 3.9 to 8.5 min each on 16 vCPUs (Intel Xeon)."]}}